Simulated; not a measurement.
{"material": "perovskite SrZrO₃ with 1 Zn for Sr in 8 formula units, stress-free", "wanted": "its permittivity, soft modes and gap, as a capacitor's dielectric", "series": ["perovskite SrMO₃ with 1 Zn for Sr in 8 formula units, stress-free: M changes", "perovskite SrZrO₃ with 1 M for Sr in 8 formula units, stress-free: M changes", "perovskite AZrO₃ with 1 Zn for A in 8 formula units, stress-free: A changes"], "method": "Plane-wave PAW DFT in VASP 6.6.1 (a patched build, r10 and r13), at 0 K and without spin, in a neutral periodic cell, Sr₇ZnZr₈O₂₄. It has a cutoff of 600 eV, mostly the GW potentials, a correction for Pulay stress, and 8 k-points, moved a quarter of a step off Γ. The learned potential PET-MAD searched for distortions from 34 shaken starts, and PBEsol relaxed its lowest minimum. Each functional relaxed the atoms and the lattice itself, and went on downhill wherever a vibration at Γ was unstable, alone or with a strain, whose stiffness was taken from the learned potential. So only distortions with this cell's period were tried. Force constants are by central differences: along all 117 directions in PBEsol, and along the soft and polar ones (19 in r²SCAN+rVV10 and 19 in the LDA) in the others, with PBEsol's between the rest. Optical permittivities and Born charges are by perturbation theory, which VASP doesn't have for meta-GGAs. So each permittivity that is labelled r²SCAN+rVV10 has that functional's structure and forces, but PBEsol's optical part and Born charges on that structure. For fields of 1 MV/cm, the atoms are relaxed at fixed strain under the field's forces on their zero-field Born charges, with the symmetry that the field leaves. Gaps are on a finer mesh through Γ. A hybrid's is for the r²SCAN+rVV10 structure, as PBEsol's gap there plus the hybrid's change from it on a coarse mesh. The dielectric-dependent hybrid is PBE0 with its share of exact exchange set to 1 over PBEsol's mean optical permittivity there. In r²SCAN+rVV10 the force on an atom of Zn has a numerical ripple as it crosses the real-space grid. That was measured by sliding the whole crystal rigidly, at one k-point, and taken off the force constants, though some of it remains in the structure and in the values in a field. In the LDA the force constants and the relaxations in a field have a real-space grid twice as fine as the structure's, since the force on Zr is sensitive to it.", "definitions": "Permittivities are relative and at fixed strain, for one domain with classical ions at 0 K, and have no part from moving walls, hopping defects or carriers. a, b and c are the conventional axes of the ideal perovskite structure, as this cell deforms them. Where it shears them, values along a, b and c are along the three perpendicular directions that lie nearest to them. A mean is a third of the trace. A numerical range is for every force constant being 0.1 eV/Å² stiffer or softer, and a permittivity is given as over a value where a direction that carries a dipole is too flat to resolve. The permittivity between two fields is the change in electric displacement over the change in field, each applied to the relaxed cell. An axis's soft mode is the lowest transverse vibration that gives at least a tenth of the ions' permittivity along it, or else the one that gives most. Where several give about a tenth, a slight change in the forces can change which that is. A negative frequency is an imaginary one. A polar distortion is one that allows a polarisation which the ions on their ideal sites wouldn't, and may be only a dopant's off-centring. Shifts are from the nearest ideal sites, less the anions' mean shift. Their polarisation has no part from the electrons, and includes that of the atoms that move around a dopant or vacancy, which isn't ferroelectricity. Space groups hold within 0.012 Å, and coordinations are Hoppe's effective ones. A cell's framework is the bonds of the cations on Zr's sites, up to 1.3 times each one's mean length. The cell counts as its phase while it keeps most of the ideal framework's bonds, gains few others, and keeps roughly its shape, so it may be tilted, distorted, or rebuilt around a dopant.", "known_errors": ["Against measurements, where the first method is judged by marks that were set beforehand. In these checks alone, a cell with any polar distortion counts as having a 1/ε of 0, since none of the measured crystals is ferroelectric.", "1/ε of zirconates, hafnates, scandates and like perovskites at room temperature, in r²SCAN+rVV10, PBEsol and the LDA: 22 values are off by a mean 10%, 13% and 11%, or with signs −2.5%, −8% and −2.3% (mark 20%). That passes.", "1/ε between undoped oxides or their axes, in r²SCAN+rVV10, PBEsol and the LDA: 20 changes are off by 23%, 24% and 26% of their mean size (mark 50%); the sign is right in 20, 20 and 20 of 20 (mark 80%). That passes. Scored again afterwards, with each polar cell's own permittivity: 20 changes are off by 24%, 26% and 26% of their mean size; the sign is right in 20, 19 and 20 of 20.", "1/ε with doping or alloying, in rutile, perovskites and MgO, where Al in rutile has only a sign, in r²SCAN+rVV10, PBEsol and the LDA: 7 changes are off by 132%, 122% and 136% of their mean size (mark 50%); the sign is right in 8, 5 and 7 of 10 (mark 80%). That misses. Scored again afterwards, with each polar cell's own permittivity: 7 changes are off by 62%, 72% and 63% of their mean size; the sign is right in 8, 6 and 7 of 10.", "The permittivity in a field has no check against measurements for such oxides.", "Undoped oxides' soft modes at room temperature, in r²SCAN+rVV10, PBEsol and the LDA: 11 values are off by a mean 17%, 27% and 15%, or with signs −14%, −27% and −9% (mark 15%). That misses.", "Undoped oxides' lattice constants at room temperature, in r²SCAN+rVV10, PBEsol and the LDA: 12 values are off by a mean 0.2%, 0.3% and 1.2%, or with signs −0.2%, −0.3% and −1.2% (mark 0.5%). That passes.", "Undoped oxides' optical permittivity, which for the first method is PBEsol's on its structure, in r²SCAN+rVV10, PBEsol and the LDA: 7 values are off by a mean 15%, 16% and 15%, or with signs 15%, 16% and 15% (mark 10%). That misses.", "Undoped oxides' gaps, mostly optical ones, in HSE06, the dielectric-dependent hybrid, r²SCAN+rVV10, PBEsol and the LDA: 18 values are off by a mean 8%, 6%, 29%, 42% and 40%, or with signs −2.6%, 3.0%, −29%, −42% and −40% (mark 10%); 11 changes are off by 38%, 20%, 38%, 48% and 43% of their mean size (mark 50%); the sign is right in 10, 11, 10, 9 and 10 of 11 (mark 80%). That passes.", "A ferroelectric cell's permittivity is that of one frozen domain. So a dopant or strain that makes it more polar can lower it here, and yet raise it at room temperature, by bringing the Curie point nearer. No such permittivity has a check against measurements.", "A finer k-mesh moved a soft mode's force constant by up to 0.1 eV/Å² in rutile, anatase and SrTiO₃, which is about 3% of a permittivity of 100, and 30% of one of 1,000. Equivalent axes can differ by as much. Four cases were repeated whole on finer meshes, which moved their gaps by under 1%.", "In the first 63 repeats in Quantum ESPRESSO, with other potentials, PBEsol's 1/ε differed by a median 3%. Soft crystals differed more: KTaO₃'s permittivity was about 330 here and 2,500 there, and BaO's 109 and 75.", "A doped cell is one arrangement, and not an average over them. So the arrangement, and the cell's shape, can decide the sign of a change, and of a trend with the share.", "The learned potential slightly favours polar forms. Of the first 135 cells that were searched again from another seed, two ended lower, by 1 and 4 meV per formula unit. "], "doubts": ["Some of these results are doubtful; see the notes after them."], "static_permittivity_along_a_b_c": {"r²SCAN+rVV10": [30.8, 29.8, 30.6], "LDA": [29.2, 28.1, 29.6]}, "mean_static_permittivity": {"r²SCAN+rVV10": 30.4, "LDA": 29.0}, "principal_static_permittivities": {"r²SCAN+rVV10": [27.5, 30.6, 33.2], "LDA": [26.3, 29.6, 31.0]}, "optical_permittivity_along_a_b_c": {"LDA": [4.75, 4.63, 4.66]}, "soft_mode_along_a_b_c_per_cm": {"r²SCAN+rVV10": [226, 205, 201], "LDA": [227, 205, 200]}, "its_share_of_the_ions'_permittivity": {"r²SCAN+rVV10": [0.27], "LDA": [0.17, 0.14]}, "gap_eV": {"r²SCAN+rVV10": 4.29, "LDA": 3.81, "HSE06": 5.36, "dielectric-dependent hybrid": 5.77}, "dielectric-dependent_hybrid's_share_of_exact_exchange": 0.213, "space_group": {"r²SCAN+rVV10": "Pm, with a polar distortion", "PBEsol": "Pm, with a polar distortion", "LDA": "Pm, with a polar distortion"}, "a_b_c_A": {"r²SCAN+rVV10": [4.076, 4.091, 4.087], "LDA": [4.033, 4.049, 4.042]}, "angles_deg": {"r²SCAN+rVV10": [90.0, 90.0, 91.0], "LDA": [90.0, 90.0, 91.2]}, "volume_per_formula_unit_A3": {"r²SCAN+rVV10": 68.14, "LDA": 65.99}, "mean_polar_shift_of_Zr_along_a_b_c_A": {"r²SCAN+rVV10": [-0.026, 0.06, 0.0], "LDA": [-0.026, 0.063, 0.0]}, "polarisation_of_the_ions'_shifts_by_formal_charges_uC_per_cm2": {"r²SCAN+rVV10": 14.5, "LDA": 15.6}, "mean_angle_at_the_anions_that_join_octahedra_deg": {"r²SCAN+rVV10": 153.0, "LDA": 151.8}, "what_explains_them_in_r²SCAN+rVV10": {"by_element": {"Sr": {"mean_bond_A": 2.642, "shortest_bond_A": 2.463, "coordination": 7.6, "largest_shift_A": 0.26}, "Zn": {"mean_bond_A": 2.032, "shortest_bond_A": 1.975, "coordination": 3.8, "largest_shift_A": 0.83}, "Zr": {"mean_bond_A": 2.098, "shortest_bond_A": 2.038, "coordination": 5.9, "largest_shift_A": 0.12}, "O": {"largest_shift_A": 0.83}}, "framework's_bonds": {"ideal": 48, "lost": 0, "new": 0}, "valence_edge": {"over_the_mean_potential_at_the_oxygen_cores_eV": 121.65, "elements'_shares": {"O": 0.96}}, "conduction_edge": {"over_the_mean_potential_at_the_oxygen_cores_eV": 125.94, "elements'_shares": {"Zr": 0.84, "Sr": 0.09, "O": 0.07}}}, "changes": {"from": "perovskite SrZrO₃, stress-free", "1000 over the mean static permittivity": {"r²SCAN+rVV10": 3.8, "LDA": 4.0, "methods_agree_on_the_sign": "yes"}, "the permittivity between fields of ±1 MV/cm along the most polarisable axis": {"r²SCAN+rVV10": -5.1, "LDA": -5.8, "methods_agree_on_the_sign": "yes"}, "the gap, in eV": {"r²SCAN+rVV10": -0.01, "LDA": 0.01, "HSE06": 0.01, "dielectric-dependent hybrid": 0.0, "methods_agree_on_the_sign": "too close to tell"}}, "r²SCAN+rVV10_structure": {"cell_A": [[8.152, -0.073, 0.0], [-0.073, 8.181, 0.0], [0.0, 0.0, 8.175]], "fractional_positions": {"Sr": "0.9911 0.0246 0.0000; 0.9913 0.5174 0.0000; 0.0189 0.4982 0.5000; 0.4729 0.0003 0.0000; 0.5203 0.9800 0.5000; 0.4858 0.5205 0.0000; 0.5113 0.4897 0.5000", "Zn": "0.9480 0.0796 0.5000", "Zr": "0.2447 0.2453 0.2509; 0.2447 0.2453 0.7491; 0.2491 0.7522 0.2532; 0.2491 0.7522 0.7468; 0.7451 0.2557 0.2450; 0.7451 0.2557 0.7550; 0.7594 0.7549 0.2528; 0.7594 0.7549 0.7472", "O": "0.2930 0.2756 0.0000; 0.9966 0.2829 0.2008; 0.2235 0.9956 0.1994; 0.1605 0.1993 0.5000; 0.9966 0.2829 0.7992; 0.2235 0.9956 0.8006; 0.2432 0.6997 0.0000; 0.0038 0.6939 0.2662; 0.2857 0.4920 0.2925; 0.2874 0.7771 0.5000; 0.0038 0.6939 0.7338; 0.2857 0.4920 0.7075; 0.7134 0.1912 0.0000; 0.4975 0.2108 0.2983; 0.8069 0.0042 0.3106; 0.7865 0.2944 0.5000; 0.4975 0.2108 0.7017; 0.8069 0.0042 0.6894; 0.7898 0.7915 0.0000; 0.5080 0.7883 0.2234; 0.7127 0.4995 0.2089; 0.7210 0.7102 0.5000; 0.5080 0.7883 0.7766; 0.7127 0.4995 0.7911"}}, "notes_on_the_results": {"doubts": ["In r²SCAN+rVV10 and PBEsol the cell is polar, so its permittivity may be a frozen ferroelectric's, and far from that at room temperature."]}, "run_times": ["a search with the learned potential PET-MAD (40 atoms): 193 s on 16 vCPUs (AMD EPYC).", "PBEsol relaxation in VASP, 2 runs (40 atoms): 304 to 328 s each on 32 vCPUs (AMD EPYC, Intel Xeon).", "PBEsol forces on displaced atoms in VASP, 8 runs (40 atoms): 1,168 to 1,973 s each on 32 vCPUs (AMD EPYC, Intel Xeon).", "r²SCAN+rVV10 relaxation in VASP, 2 runs (40 atoms): 716 to 1,715 s each on 32 vCPUs (AMD EPYC).", "PBEsol permittivity and Born charges by perturbation theory in VASP, 2 runs (40 atoms): 1,687 to 1,803 s each on 32 vCPUs (AMD EPYC).", "r²SCAN+rVV10 forces on displaced atoms in VASP, 6 runs (40 atoms): 972 to 1,374 s each on 32 vCPUs (AMD EPYC, Intel Xeon).", "r²SCAN+rVV10 forces on a crystal that slides across the grid in VASP (40 atoms): 1,694 s on 16 vCPUs (AMD EPYC).", "LDA relaxation in VASP (40 atoms): 434 s on 32 vCPUs (AMD EPYC).", "LDA forces on displaced atoms in VASP, 6 runs (40 atoms): 196 to 2,161 s each on 32 vCPUs (AMD EPYC, Intel Xeon).", "r²SCAN+rVV10 relaxation under constant forces in VASP, 2 runs (40 atoms): 1,233 to 1,463 s each on 32 vCPUs (AMD EPYC).", "r²SCAN+rVV10 levels on a fine mesh in VASP (40 atoms): 1,088 s on 32 vCPUs (AMD EPYC).", "PBEsol relaxation under constant forces in VASP, 2 runs (40 atoms): 169 to 389 s each on 32 vCPUs (AMD EPYC).", "PBEsol levels on a fine mesh in VASP, 2 runs (40 atoms): 534 to 570 s each on 32 vCPUs (AMD EPYC).", "LDA permittivity and Born charges by perturbation theory in VASP (40 atoms): 1,151 s on 32 vCPUs (AMD EPYC).", "LDA relaxation under constant forces in VASP, 2 runs (40 atoms): 471 to 575 s each on 32 vCPUs (AMD EPYC).", "LDA levels on a fine mesh in VASP (40 atoms): 632 s on 32 vCPUs (AMD EPYC).", "HSE06 single point in VASP (40 atoms): 1,358 s on 32 vCPUs (AMD EPYC).", "dielectric-dependent hybrid single point in VASP (40 atoms): 1,274 s on 32 vCPUs (AMD EPYC)."]}